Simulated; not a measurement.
{"series": "Ions by the loss of NH2 from HfCpₙ(NH2), in the gas", "what_changes": "the number of Cp ligands, n", "about": "These values are gathered from the members' own records, and the series may have further members that aren't given here. A pair of members is compared in the methods that have both. The methods disagree on it if two put it in opposite orders, each by more than any stated margin, and it's otherwise too close to tell if one is within that margin. Signs are counted likewise. A percentage is null where the mean size is within the margin. Agreement between methods doesn't show that they're right.", "quantities": [{"quantity": "the threshold at 0 K of dissociative attachment, with the electron on what is lost, in eV", "methods_and_checks": ["A threshold is the least energy that an electron has to bring for the parts at rest, with no barrier or resonance calculated, and a negative one means that the step gives out energy. Single points in PySCF, in a triple-zeta basis with diffuse functions (quadruple zeta for CCSD(T)), on ωB97X-D3(BJ) structures, with a shared spin–orbit shift and, unless the value is vertical, zero-point energy. A member may never have been made. Each ion has the lowest form that any start reached. Other isomers weren't searched for, and may lie lower. Thresholds of attachment aren't checked against measurements."], "members": [{"member": "e⁻ + Hf(NH2) → Hf + NH2⁻", "note": "One determinant may give only part of the spin–orbit lowering of the free Hf, so thresholds that produce it may be too high.", "ωB97M-V": 3.73, "PBE0-D3(BJ)": 3.83, "r²SCAN-D4": 3.82, "B2GP-PLYP-D3(BJ)": 3.78, "CCSD(T)": 3.73}, {"member": "e⁻ + HfCp(NH2) → HfCp + NH2⁻", "note": "In ωB97M-V, HfCp(NH2) is a mixture of spins (⟨S²⟩ is 0.29, against 0.00 for a pure singlet), and no energy is corrected for that. In the reference determinant of CCSD(T), HfCp is a mixture of spins (⟨S²⟩ is 0.97, against 0.75 for a pure doublet), which makes CCSD(T) and B2GP-PLYP-D3(BJ) less sure.", "ωB97M-V": 3.85, "PBE0-D3(BJ)": 3.87, "r²SCAN-D4": 3.88, "B2GP-PLYP-D3(BJ)": 3.88, "CCSD(T)": 3.66}, {"member": "e⁻ + HfCp2(NH2) → HfCp2 + NH2⁻", "note": "The singlet of HfCp2 lies too close to its triplet to be sure of its spin.", "ωB97M-V": 3.96, "PBE0-D3(BJ)": 3.89, "r²SCAN-D4": 3.89, "B2GP-PLYP-D3(BJ)": 3.97}], "agreement": {"margin": 0.05, "all methods": {"on_each_member's_sign": {"agree": 3, "disagree": 0}, "on_each_pair's_order": {"agree": 1, "disagree": 1, "too_close_to_tell": 1}}, "PBE0-D3(BJ) against ωB97M-V": {"on_each_member's_sign": {"agree": 3, "disagree": 0}, "on_each_pair's_order": {"agree": 1, "disagree": 0, "too_close_to_tell": 2}, "mean_difference": 0.0167, "mean_absolute_difference_as_percent_of_the_mean_size": 1.6, "mean_absolute_difference_in_changes_between_members_as_percent_of_their_mean_size": 73.9}, "r²SCAN-D4 against ωB97M-V": {"on_each_member's_sign": {"agree": 3, "disagree": 0}, "on_each_pair's_order": {"agree": 2, "disagree": 0, "too_close_to_tell": 1}, "mean_difference": 0.0167, "mean_absolute_difference_as_percent_of_the_mean_size": 1.6, "mean_absolute_difference_in_changes_between_members_as_percent_of_their_mean_size": 69.6}, "B2GP-PLYP-D3(BJ) against ωB97M-V": {"on_each_member's_sign": {"agree": 3, "disagree": 0}, "on_each_pair's_order": {"agree": 3, "disagree": 0}, "mean_difference": 0.03, "mean_absolute_difference_as_percent_of_the_mean_size": 0.8, "mean_absolute_difference_in_changes_between_members_as_percent_of_their_mean_size": 17.4}, "CCSD(T) against ωB97M-V": {"on_each_member's_sign": {"agree": 2, "disagree": 0}, "on_each_pair's_order": {"agree": 0, "disagree": 1}, "mean_difference": -0.095, "mean_absolute_difference_as_percent_of_the_mean_size": 2.5, "mean_absolute_difference_in_changes_between_members_as_percent_of_their_mean_size": 158.3}}}, {"quantity": "the threshold at 0 K of dissociative ionisation, in eV", "methods_and_checks": ["A threshold is the least energy that an electron has to bring for the parts at rest, with no barrier or resonance calculated, and a negative one means that the step gives out energy. Single points in PySCF, in a triple-zeta basis with diffuse functions (quadruple zeta for CCSD(T)), on ωB97X-D3(BJ) structures, with a shared spin–orbit shift and, unless the value is vertical, zero-point energy. A member may never have been made. Each ion has the lowest form that any start reached. Other isomers weren't searched for, and may lie lower. The check that follows covers only the members that are marked as within it. On 16 measured thresholds of dissociative ionisation (of halomethanes, three hydrides and three carbonyls), ωB97M-V is off by a mean of 0.25 eV (2.1%), which passes the limit of 3% that was set beforehand, as do its trends."], "members": [{"member": "e⁻ + Hf(NH2) → Hf⁺ + NH2 + 2 e⁻", "note": "In ωB97M-V, Hf⁺ is a mixture of spins (⟨S²⟩ is 0.91, against 0.75 for a pure doublet), and no energy is corrected for that. One determinant may give only part of the spin–orbit lowering of the free Hf⁺, so thresholds that produce it may be too high.", "ωB97M-V": 10.86, "PBE0-D3(BJ)": 10.94, "r²SCAN-D4": 10.89, "B2GP-PLYP-D3(BJ)": 10.92, "CCSD(T)": 10.88}, {"member": "e⁻ + HfCp(NH2) → HfCp⁺ + NH2 + 2 e⁻", "note": "The methods disagree on the spin of HfCp⁺: the triplet is lower in PBE0-D3(BJ) and r²SCAN-D4, by up to 0.08 eV. The relaxed HfCp⁺ is taken as the singlet in every method. In ωB97M-V, HfCp(NH2) is a mixture of spins (⟨S²⟩ is 0.29, against 0.00 for a pure singlet), and no energy is corrected for that. Its own record has more doubts.", "ωB97M-V": 10.49, "PBE0-D3(BJ)": 10.32, "r²SCAN-D4": 10.31, "B2GP-PLYP-D3(BJ)": 10.46, "CCSD(T)": 10.54}, {"member": "e⁻ + HfCp2(NH2) → HfCp2⁺ + NH2 + 2 e⁻", "ωB97M-V": 9.86, "PBE0-D3(BJ)": 9.74, "r²SCAN-D4": 9.82, "B2GP-PLYP-D3(BJ)": 9.9}], "agreement": {"margin": 0.05, "all methods": {"on_each_member's_sign": {"agree": 3, "disagree": 0}, "on_each_pair's_order": {"agree": 3, "disagree": 0}}, "PBE0-D3(BJ) against ωB97M-V": {"on_each_member's_sign": {"agree": 3, "disagree": 0}, "on_each_pair's_order": {"agree": 3, "disagree": 0}, "mean_difference": -0.07, "mean_absolute_difference_as_percent_of_the_mean_size": 1.2, "mean_absolute_difference_in_changes_between_members_as_percent_of_their_mean_size": 25.0}, "r²SCAN-D4 against ωB97M-V": {"on_each_member's_sign": {"agree": 3, "disagree": 0}, "on_each_pair's_order": {"agree": 3, "disagree": 0}, "mean_difference": -0.0633, "mean_absolute_difference_as_percent_of_the_mean_size": 0.8, "mean_absolute_difference_in_changes_between_members_as_percent_of_their_mean_size": 21.0}, "B2GP-PLYP-D3(BJ) against ωB97M-V": {"on_each_member's_sign": {"agree": 3, "disagree": 0}, "on_each_pair's_order": {"agree": 3, "disagree": 0}, "mean_difference": 0.0233, "mean_absolute_difference_as_percent_of_the_mean_size": 0.4, "mean_absolute_difference_in_changes_between_members_as_percent_of_their_mean_size": 9.0}, "CCSD(T) against ωB97M-V": {"on_each_member's_sign": {"agree": 2, "disagree": 0}, "on_each_pair's_order": {"agree": 1, "disagree": 0}, "mean_difference": 0.035, "mean_absolute_difference_as_percent_of_the_mean_size": 0.3, "mean_absolute_difference_in_changes_between_members_as_percent_of_their_mean_size": 8.1}}}, {"quantity": "the threshold at 0 K of dissociative attachment, with the electron on what remains, in eV", "methods_and_checks": ["A threshold is the least energy that an electron has to bring for the parts at rest, with no barrier or resonance calculated, and a negative one means that the step gives out energy. Single points in PySCF, in a triple-zeta basis with diffuse functions (quadruple zeta for CCSD(T)), on ωB97X-D3(BJ) structures, with a shared spin–orbit shift and, unless the value is vertical, zero-point energy. A member may never have been made. Each ion has the lowest form that any start reached. Other isomers weren't searched for, and may lie lower. Thresholds of attachment aren't checked against measurements."], "members": [{"member": "e⁻ + HfCp(NH2) → HfCp⁻ + NH2", "note": "In ωB97M-V, HfCp(NH2) is a mixture of spins (⟨S²⟩ is 0.29, against 0.00 for a pure singlet), and no energy is corrected for that. In the reference determinant of CCSD(T), HfCp⁻ is a mixture of spins (⟨S²⟩ is 2.22, against 2.00 for a pure triplet), which makes CCSD(T) and B2GP-PLYP-D3(BJ) less sure.", "ωB97M-V": 4.29, "PBE0-D3(BJ)": 3.92, "r²SCAN-D4": 3.88, "B2GP-PLYP-D3(BJ)": 4.24, "CCSD(T)": 3.99}, {"member": "e⁻ + HfCp2(NH2) → HfCp2⁻ + NH2", "ωB97M-V": 4.54, "PBE0-D3(BJ)": 4.13, "r²SCAN-D4": 4.05, "B2GP-PLYP-D3(BJ)": 4.42}], "agreement": {"margin": 0.05, "all methods": {"on_each_member's_sign": {"agree": 2, "disagree": 0}, "on_each_pair's_order": {"agree": 1, "disagree": 0}}, "PBE0-D3(BJ) against ωB97M-V": {"on_each_member's_sign": {"agree": 2, "disagree": 0}, "on_each_pair's_order": {"agree": 1, "disagree": 0}, "mean_difference": -0.39, "mean_absolute_difference_as_percent_of_the_mean_size": 8.8, "mean_absolute_difference_in_changes_between_members_as_percent_of_their_mean_size": 16.0}, "r²SCAN-D4 against ωB97M-V": {"on_each_member's_sign": {"agree": 2, "disagree": 0}, "on_each_pair's_order": {"agree": 1, "disagree": 0}, "mean_difference": -0.45, "mean_absolute_difference_as_percent_of_the_mean_size": 10.2, "mean_absolute_difference_in_changes_between_members_as_percent_of_their_mean_size": 32.0}, "B2GP-PLYP-D3(BJ) against ωB97M-V": {"on_each_member's_sign": {"agree": 2, "disagree": 0}, "on_each_pair's_order": {"agree": 1, "disagree": 0}, "mean_difference": -0.085, "mean_absolute_difference_as_percent_of_the_mean_size": 1.9, "mean_absolute_difference_in_changes_between_members_as_percent_of_their_mean_size": 28.0}}}]}